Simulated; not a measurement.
{"formula": "NbS2Cl2", "space_group": "C2/m", "property": "one free layer's structure and bands, and the energy to peel it off the crystal", "method": {"name": "r²SCAN+rVV10, with HSE06 for the gap that is marked so", "program": "dft", "known_error": "In our tests its exfoliation energies lay within the wide scatter of measurements for three crystals and 35% under the one measurement for a fourth, the gaps of 11 monolayers were on average a fifth narrower than tunnelling spectra give on a substrate (which itself narrows them), and the ionisation energies of three dichalcogenides were within 0.15 eV of the usual values on a substrate, so that with the narrow gaps their affinities came out 0.4 to 0.6 eV too large, while wide-gap BN's ionisation energy was 1.5 eV too small. Those tests were all without HSE06."}, "notes": ["Here k is in the reciprocal vectors of the layer's cell.", "The layer's values leave out spin–orbit coupling.", "The shortest contact between the crystal's layers is S–S.", "The layer was relaxed with about 14 Å of vacuum between its images, keeping its symmetry, and wasn't tested for distortions or unstable vibrations. Its cell is converged to about 0.3% by its stress, with any steps made between relaxations in fixed cells.", "The space group and the ground state are the bulk crystal's, as are the sizes of the errors in the later notes, though their warnings about the method hold for the layer too.", "The remaining notes are on the crystal's structure and ground state.", "The gap in r²SCAN+rVV10 is typically 20 to 30% too narrow, by our tests."], "caution": "Some of these results are doubtful; see the notes after them.", "structure": {"free_layer": {"layer_group_in_its_standard_setting": "c2/m11", "cell": {"a": 6.269, "b": 6.371, "gamma": 119.47}, "columns": ["element", "x", "y", "height_Å"], "atoms": [["Nb", 0.129, 0.258, 0.0], ["Nb", 0.871, 0.742, 0.0], ["S", 0.973, 0.0, -2.032], ["S", 0.7097, 0.0, -0.883], ["S", 0.2903, 0.0, 0.883], ["S", 0.027, 0.0, 2.032], ["Cl", 0.1037, 0.586, -1.441], ["Cl", 0.5177, 0.414, -1.441], ["Cl", 0.4824, 0.586, 1.441], ["Cl", 0.8963, 0.414, 1.441]], "relaxed_in": "r²SCAN+rVV10"}, "bulk_crystal": {"cell": {"a": 6.258, "b": 11.107, "c": 6.666, "beta": 110.84}, "sites": [["Nb", "4g", 0, 0.129, 0], ["S", "4i", 0.1513, 0, 0.326], ["S", "4i", 0.3448, 0, 0.1413], ["Cl", "8j", 0.2235, 0.2075, 0.769]], "relaxed_in": "r²SCAN+rVV10", "starting_structure": "a measured one from the Crystallography Open Database"}}, "values": {"exfoliation_energy_meV_per_Å2": 15.2, "exfoliation_energy_meV_per_atom": 53, "layer_band_gap_eV": 1.94, "layer_gap_is_direct": true, "layer_valence_top_at": "k = (0, 0.5)", "layer_conduction_bottom_at": "k = (0, 0.5)", "layer_band_gap_hse06_eV": 2.72, "layer_ionisation_energy_eV": 5.93, "layer_electron_affinity_eV": 3.99, "layer_magnetic_order": "none", "layer_thickness_between_outermost_nuclei_Å": 4.06, "layer_strain_when_freed_percent": {"least": -0.1, "greatest": 0.2}, "layer_spacing_in_the_crystal_Å": 6.23, "shortest_contact_between_layers_Å": 3.48}, "ground_state": {"method": "r²SCAN+rVV10", "program": "dft", "energy_above_hull_meV_per_atom": 0, "magnetic_order": "none"}, "notes_on_the_results": {"notes": ["Where the edges lie is less sure than the gap, since other valleys may come close.", "In HSE06, by the DFT code, at the same positions and without spin–orbit coupling, the layer's gap is 2.72 eV, direct or nearly so. The crystal's gap in HSE06 is 2.40 eV."]}, "run_times": {"this_property": ["r²SCAN+rVV10 single point, 8 runs (10 atoms): from 7 s to 14 s (both of those: 80 k-points) on 4 vCPUs (AMD EPYC), summing to 87 s.", "r²SCAN+rVV10 relaxation in a fixed cell, 4 runs (10 atoms, 16 k-points, cell with vacuum, 5 steps): 5 to 11 s each on 16 vCPUs (AMD EPYC), summing to 29 s.", "r²SCAN+rVV10 single point with band energies, 2 runs (10 atoms, 16 k-points, cell with vacuum): 4 s (bands at 24 k-points) and 9 s (bands at 68 k-points) on 16 vCPUs (AMD EPYC).", "HSE06 single point with band energies (10 atoms, 16 k-points, bands at 3 k-points, cell with vacuum): 21 s on 32 vCPUs (AMD EPYC).", "HSE06 single point with band energies (10 atoms, 45 k-points, bands at 1 k-point): 15 s on 16 vCPUs (AMD EPYC).", "Together these used 32 vCPU-minutes."]}}